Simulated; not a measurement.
{"formula": "Ba2ZnO3", "space_group": "C2/c", "property": "core-level binding energy in X-ray photoemission", "of": {"line": "O 1s"}, "method": {"name": "HSE06 without the valence electrons' spin–orbit coupling, with a core electron taken out of one atom in a supercell of 72 atoms, and the valence electrons relaxed (ΔSCF)", "program": "dft", "known_error": "In our tests without moments, this calculation in HSE06 missed 25 measured lines of B to Ti by 0.45 eV on average, mostly on the low side."}, "notes": ["The hole leaves the supercell charged. The DFT code adds 0.47 eV for its periodic images, with the electrons' permittivity of 3.9 to 4.1 that it gives in r²SCAN.", "Counted from the valence band's top, an energy tells as much of that top as of the atom's charge, and a spectrum that is counted from the Fermi level would lie higher.", "The sites of O are numbered as the structure lists them, and a value without a site is the mean over its atoms.", "The energies are the calculation's own, with no measured line to set their scale. In the supercell, the DFT code's search for a lower state of the electrons was off. Satellites, vibrations and surfaces are left out.", "The remaining notes are on the crystal's structure and ground state.", "The gap in r²SCAN is typically 20 to 30% too narrow, by our tests."], "structure": {"cell": {"a": 5.849, "b": 11.374, "c": 12.585, "beta": 93.29}, "sites": [["Ba", "8f", 0.2336, 0.2051, 0.3474], ["Ba", "8f", 0.2409, 0.1037, 0.925], ["Zn", "8f", 0.2294, 0.4983, 0.8362], ["O", "4e", 0, 0.003, 0.25], ["O", "4e", 0, 0.4063, 0.25], ["O", "8f", 0.1818, 0.3297, 0.8669], ["O", "8f", 0.2271, 0.0985, 0.5352]], "relaxed_in": "r²SCAN", "starting_structure": "a measured one from the Crystallography Open Database"}, "values": {"binding_energy_from_the_valence_band_top_eV": 526.24, "binding_energy_from_the_valence_band_top_by_site_eV": {"O1": 526.4, "O2": 526.52, "O3": 526.16, "O4": 526.1}, "counted_from": "the valence band's top"}, "ground_state": {"method": "r²SCAN", "program": "dft", "energy_above_hull_meV_per_atom": 0, "magnetic_order": "none"}, "notes_on_the_results": {"notes": ["The same calculation in plain r²SCAN gives a mean of 527.75 eV. Part of that difference is the core's own, and alike in all of the element's crystals."]}, "run_times": {"this_property": ["HSE06 single point (24 atoms, 12 k-points): 21 s on 16 vCPUs (AMD EPYC).", "r²SCAN DFPT permittivity and Born charges with their ground state (24 atoms, 24 k-points, 24-point k-mesh for the density and further k-points of its own for the field's response): 27 s on 16 vCPUs (AMD EPYC).", "pydefect, image-charge correction: 2 s on 4 vCPUs (AMD EPYC).", "HSE06 ΔSCF core-level binding energy from a ground state and a spin-polarised core-hole run, 4 runs (72 atoms, 4 k-points): 30 to 37 min each on 32 vCPUs (AMD EPYC), summing to 2.2 h.", "r²SCAN single point (24 atoms, 12 k-points): 14 s on 4 vCPUs (AMD EPYC).", "r²SCAN ΔSCF core-level binding energy from a ground state and a spin-polarised core-hole run, 4 runs (72 atoms, 4 k-points): 56 s to 1.8 min each on 16 vCPUs, summing to 5.0 min.", "Together these used 71 vCPU-hours."]}}